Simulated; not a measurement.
{"material": "PbZr₀.₇₅Sn₀.₂₅O₃/BiScO₃ on PbZr₀.₇₅Sn₀.₂₅O₃(001)", "family": "junctions of perovskite oxides", "design": {"substrate": "PbZr0.75Sn0.25O3", "face": "001", "first": "PbZr0.75Sn0.25O3", "second": "BiScO3"}, "junction": "PbZr₀.₇₅Sn₀.₂₅O₃/BiScO₃ on PbZr₀.₇₅Sn₀.₂₅O₃(001)", "structure": "perovskite", "substrate": "PbZr₀.₇₅Sn₀.₂₅O₃", "face": "(001)", "method": {"program": "dft", "version": "0.2.0 for most permittivities and relaxations of superlattices", "settings": "PAW at 520 eV. Each layer is relaxed in r²SCAN as a strained bulk crystal. Its band edges are those of a dielectric-dependent hybrid, which is PBE0 with its share of exact exchange set once to the inverse of the layer's electronic permittivity in r²SCAN. r²SCAN adds the shifts from a finer k-mesh and from spin–orbit coupling. The potentials at the atoms of an r²SCAN superlattice line up the two layers, whose middles are held while the interfaces relax, and the barriers are the mean of its two interfaces'."}, "check_against_measurements": {"summary": "The barrier for holes was compared with five measured junctions (Schafranek et al., 2011; Treske et al., 2015; Baniecki et al., 2017; Kim et al., 2019; Hoffmann et al., 2026), which are too few for a verdict. Two of the five are photoemission values that their authors think 0.3 and 0.4 eV too small, and two more junctions were left out since laboratories disagree. Its mean error was 0.58 eV in a value, more than the measured values' mean size of 0.34 eV, and 0.43 eV in a change between two junctions, which beats predicting no change (0.73 eV) only through one of the five. Two barriers calculated as 1.1 eV were measured as 0.16 and 0.30 eV, and one calculated as −0.54 eV as 0.15 eV. HSE06, which hadn't been chosen beforehand, did better on the same five, with 0.37 eV in a value and 0.16 eV in a change. The barrier for electrons did worse than predicting no change, with a mean error of 1.2 eV on six junctions, whose values were derived from valence offsets and gaps, or from tunnelling fits that their authors call underestimates (Kim et al., 2017 and 2019; Cho et al., 2021). Alloys and the gaps are unchecked.", "properties": {"barrier for holes": {"bar": "missed, with too few cases, an error in a change of 0.43 eV, against a bar of 0.35 and 0.73 for predicting no change, and an error in a value of 0.58 eV, against a bar of 0.17", "least_change_taken_as_resolved": "0.75 eV"}}, "failed": {"barrier for electrons": "an error in a change of 0.83 eV, against a bar of 0.13 and 0.27 for predicting no change"}}, "warnings": "An alloy is one small ordered cell, the interfaces are undoped, and the atoms don't vibrate. Whether a layer could be grown, or would relax its strain, separate or take another structure, is untested. Each bulk layer keeps a centre of inversion, so a ferroelectric is calculated unpolarised. The superlattice's free planes can polarise. In five junctions with a titanate, barring their moves in the plane changed the r²SCAN line-up by up to 0.05 eV. Relaxed in the DFT code's r²SCAN, eleven alloys' lattice constants lay from 0.1% below to 0.8% above the interpolated ones, so an alloy's strains can be out by that much. Two B cations in equal amounts are in rock-salt order, whose gap may be far from a random alloy's. The layers share an AO plane at one interface and a BO₂ plane at the other, and the barriers are the mean of the two. Those planes leave no charge even where the cations' valences differ, so any electron gas is left out.", "definitions": "The barrier for electrons is the second layer's conduction edge less the first's, and that for holes is the first's valence edge less the second's. Of the four methods, the last is the result, and the only one that the check against measurements speaks of. The substrate only sets the lattice in the plane. Strain is positive under tension, against a lattice that in an alloy is interpolated linearly between calculated ones.", "barriers_from_the_first_layer_into_the_second_eV": {"r²SCAN": {"electrons": 0.032, "holes": -0.006}, "HSE06": {"electrons": 0.057, "holes": -0.029}, "dielectric-dependent hybrid": {"electrons": 0.043, "holes": -0.037}, "that hybrid with spin–orbit coupling": {"electrons": -0.16, "holes": -0.014}}, "calculated_alignment": "between straddling and staggered, as one barrier is under 0.1 eV", "layers": [{"material": "PbZr₀.₇₅Sn₀.₂₅O₃", "is_an_ordered_model_of_an_alloy": true, "strains_along_the_cell_vectors_in_the_plane_percent": [0.0, 0.0], "principal_strains_in_the_plane_percent": [0.0, 0.0], "strain_along_the_growth_percent": -0.07, "mean_bonds_A": {"Zr–O": 2.102, "Sn–O": 2.074}, "mean_B_O_B_angles_degrees": {"in the plane": 158.6, "across the plane": 158.7}, "electronic_permittivity_r2scan": 5.82, "share_of_exact_exchange": 0.172, "orbitals_of_the_edges_r2scan": {"valence": {"O 2p": 0.756, "Pb 6s": 0.234}, "conduction": {"O 2s": 0.207, "O 2p": 0.083, "Zr 5s": 0.013, "Zr 4d": 0.123, "Sn 5s": 0.063, "Pb 6p": 0.506}}, "gap_eV": {"r²SCAN": 3.167, "HSE06": 3.79, "dielectric-dependent hybrid": 3.916, "that hybrid with spin–orbit coupling": 3.6}, "structure_before_relaxing_A": {"symbols": ["O", "O", "O", "O", "O", "O", "O", "O", "O", "O", "O", "O", "Zr", "Zr", "Zr", "Sn", "Pb", "Pb", "Pb", "Pb"], "cell": [[5.824, 0.0, 0.0], [0.0, 5.824, 0.0], [0.0, 0.0, 8.236]], "positions": [[1.3104, 1.6016, -0.205909], [4.2224, 1.3104, 0.205909], [1.6016, 4.5136, -0.205909], [4.5136, 4.2224, 0.205909], [0.291187, 0.0, 2.059], [2.620813, 2.912, 2.059], [1.3104, 1.6016, 4.323909], [4.2224, 1.3104, 3.912091], [1.6016, 4.5136, 4.323909], [4.5136, 4.2224, 3.912091], [-0.291187, 0.0, 6.177], [3.203187, 2.912, 6.177], [0.0, 0.0, 0.0], [2.912, 2.912, 0.0], [0.0, 0.0, 4.118], [2.912, 2.912, 4.118], [2.912, 0.0, 2.059], [0.0, 2.912, 2.059], [2.912, 0.0, 6.177], [0.0, 2.912, 6.177]]}, "structure_after_relaxing_A": {"symbols": ["O", "O", "O", "O", "O", "O", "O", "O", "O", "O", "O", "O", "Zr", "Zr", "Zr", "Sn", "Pb", "Pb", "Pb", "Pb"], "cell": [[5.824, 0.0, 0.0], [0.0, 5.824, 0.0], [0.002692, -0.005853, 8.229837]], "positions": [[1.229408, 1.679616, 7.95072], [4.139786, 1.230312, 0.28419], [1.686906, 4.587835, 7.945647], [4.597283, 4.138531, 0.279117], [0.384905, 0.034073, 2.059483], [2.528073, 2.953161, 2.074018], [1.339553, 1.591384, 4.416077], [4.223723, 1.333445, 3.817416], [1.602968, 4.484702, 4.412421], [4.487139, 4.226763, 3.81376], [5.441786, -0.039926, 6.170354], [3.298619, 2.864986, 6.155819], [0.0, 0.0, -0.0], [2.912, 2.912, 0.0], [0.001346, -0.002927, 4.114919], [2.913346, 2.909073, 4.114919], [2.944706, -0.071056, 2.078609], [-0.039963, 2.846405, 2.071932], [2.881986, 0.065203, 6.151228], [0.042655, 2.971741, 6.157905]]}}, {"material": "BiScO₃", "is_an_ordered_model_of_an_alloy": false, "strains_along_the_cell_vectors_in_the_plane_percent": [2.23, 2.23], "principal_strains_in_the_plane_percent": [2.23, 2.23], "strain_along_the_growth_percent": -1.97, "mean_bonds_A": {"Sc–O": 2.143}, "mean_B_O_B_angles_degrees": {"in the plane": 144.0, "across the plane": 140.2}, "electronic_permittivity_r2scan": 6.05, "share_of_exact_exchange": 0.165, "orbitals_of_the_edges_r2scan": {"valence": {"O 2p": 0.748, "Sc 3d": 0.03, "Bi 6s": 0.182, "Bi 6p": 0.032}, "conduction": {"O 2s": 0.136, "O 2p": 0.131, "Sc 3s": 0.005, "Sc 4s": 0.018, "Sc 3d": 0.179, "Bi 6p": 0.529}}, "gap_eV": {"r²SCAN": 3.193, "HSE06": 3.819, "dielectric-dependent hybrid": 3.922, "that hybrid with spin–orbit coupling": 3.427}, "structure_before_relaxing_A": {"symbols": ["O", "O", "O", "O", "O", "O", "O", "O", "O", "O", "O", "O", "Sc", "Sc", "Sc", "Sc", "Bi", "Bi", "Bi", "Bi"], "cell": [[5.824, 0.0, 0.0], [0.0, 5.824, 0.0], [0.0, 0.0, 7.951119]], "positions": [[1.3104, 1.6016, -0.198772], [4.2224, 1.3104, 0.198772], [1.6016, 4.5136, -0.198772], [4.5136, 4.2224, 0.198772], [0.291208, 0.0, 1.98778], [2.620792, 2.912, 1.98778], [1.3104, 1.6016, 4.174332], [4.2224, 1.3104, 3.776787], [1.6016, 4.5136, 4.174332], [4.5136, 4.2224, 3.776787], [-0.291208, 0.0, 5.96334], [3.203208, 2.912, 5.96334], [0.0, 0.0, 0.0], [2.912, 2.912, 0.0], [0.0, 0.0, 3.97556], [2.912, 2.912, 3.97556], [2.912, 0.0, 1.98778], [0.0, 2.912, 1.98778], [2.912, 0.0, 5.96334], [0.0, 2.912, 5.96334]]}, "structure_after_relaxing_A": {"symbols": ["O", "O", "O", "O", "O", "O", "O", "O", "O", "O", "O", "O", "Sc", "Sc", "Sc", "Sc", "Bi", "Bi", "Bi", "Bi"], "cell": [[5.824, 0.0, 0.0], [0.0, 5.824, 0.0], [0.0, 0.0, 7.897887]], "positions": [[1.083198, 1.798397, 7.458892], [3.995198, 1.113603, 0.438996], [1.828802, 4.710397, 7.458892], [4.740802, 4.025603, 0.438996], [0.688616, 0.190534, 1.974472], [2.223384, 3.102534, 1.974472], [1.083198, 1.798397, 4.387939], [3.995198, 1.113603, 3.509948], [1.828802, 4.710397, 4.387939], [4.740802, 4.025603, 3.509948], [5.135384, -0.190534, 5.923415], [3.600616, 2.721466, 5.923415], [0.0, 0.0, -0.0], [2.912, 2.912, -0.0], [0.0, -0.0, 3.948944], [2.912, 2.912, 3.948944], [2.94259, -0.193083, 1.974472], [-0.03059, 2.718917, 1.974472], [2.88141, 0.193083, 5.923415], [0.03059, 3.105083, 5.923415]]}}], "superlattice": {"thicknesses_A": {"BiScO₃": 21.7, "PbZr₀.₇₅Sn₀.₂₅O₃": 26.7}, "atoms_held": [1, 3, 6, 8, 11, 14, 17, 20, 23, 26, 29, 31, 34, 36, 39, 42, 45, 48, 51, 53, 56, 59, 63, 66, 70, 73, 76, 79, 82, 85, 89, 92, 95, 98, 102, 105, 108, 111, 115, 118], "structure_before_relaxing_A": {"symbols": ["O", "O", "O", "O", "O", "O", "O", "O", "O", "O", "O", "O", "O", "O", "O", "O", "O", "O", "O", "O", "O", "O", "O", "O", "O", "O", "O", "O", "O", "O", "O", "O", "O", "Sc", "Sc", "Sc", "Sc", "Sc", "Sc", "Sc", "Sc", "Sc", "Sc", "Sc", "Bi", "Bi", "Bi", "Bi", "Bi", "Bi", "Bi", "Bi", "Bi", "Bi", "Bi", "O", "O", "O", "O", "O", "O", "O", "O", "O", "O", "O", "O", "O", "O", "O", "O", "O", "O", "O", "O", "O", "O", "O", "O", "O", "O", "O", "O", "O", "O", "O", "O", "O", "O", "O", "O", "O", "O", "O", "Zr", "Zr", "Zr", "Zr", "Zr", "Zr", "Zr", "Zr", "Zr", "Zr", "Sn", "Sn", "Sn", "Pb", "Pb", "Pb", "Pb", "Pb", "Pb", "Pb", "Pb", "Pb", "Pb", "Pb", "Pb", "Pb"], "cell": [[5.824, 0.0, 0.0], [0.0, 5.824, 0.0], [0.008749, -0.019022, 48.46616]], "positions": [[1.091947, 1.779375, 48.027164], [1.083198, 1.798397, 7.458892], [1.083198, 1.798397, 15.356779], [3.995198, 1.113603, 8.336883], [3.995198, 1.113603, 16.23477], [1.837551, 4.691375, 48.027164], [1.828802, 4.710397, 7.458892], [1.828802, 4.710397, 15.356779], [4.740802, 4.025603, 8.336883], [4.740802, 4.025603, 16.23477], [0.688616, 0.190534, 1.974472], [0.688616, 0.190534, 9.872359], [0.688616, 0.190534, 17.770246], [2.223384, 3.102534, 1.974472], [2.223384, 3.102534, 9.872359], [2.223384, 3.102534, 17.770246], [1.083198, 1.798397, 4.387939], [1.083198, 1.798397, 12.285826], [1.083198, 1.798397, 20.183713], [3.995198, 1.113603, 3.509948], [3.995198, 1.113603, 11.407835], [3.995198, 1.113603, 19.305722], [1.828802, 4.710397, 4.387939], [1.828802, 4.710397, 12.285826], [1.828802, 4.710397, 20.183713], [4.740802, 4.025603, 3.509948], [4.740802, 4.025603, 11.407835], [4.740802, 4.025603, 19.305722], [5.135384, 5.633466, 5.923415], [5.135384, 5.633466, 13.821302], [3.600616, 2.721466, 5.923415], [3.600616, 2.721466, 13.821302], [3.600616, 2.721466, 21.719189], [-0.0, -0.0, -0.0], [5.824, -0.0, 7.897887], [5.824, -0.0, 15.795774], [2.912, 2.912, 7.897887], [2.912, 2.912, 15.795774], [5.824, -0.0, 3.948944], [5.824, -0.0, 11.846831], [5.824, -0.0, 19.744718], [2.912, 2.912, 3.948944], [2.912, 2.912, 11.846831], [2.912, 2.912, 19.744718], [2.94259, 5.630917, 1.974472], [2.94259, 5.630917, 9.872359], [2.94259, 5.630917, 17.770246], [5.79341, 2.718917, 1.974472], [5.79341, 2.718917, 9.872359], [5.79341, 2.718917, 17.770246], [2.88141, 0.193083, 5.923415], [2.88141, 0.193083, 13.821302], [0.03059, 3.105083, 5.923415], [0.03059, 3.105083, 13.821302], [0.03059, 3.105083, 21.719189], [1.227389, 1.684006, 23.497531], [1.230081, 1.678153, 31.727368], [1.232773, 1.6723, 39.957205], [4.140459, 1.228849, 24.060838], [4.143151, 1.222996, 32.290675], [4.145843, 1.217143, 40.520512], [4.139786, 1.230312, 0.28419], [1.684887, 4.592225, 23.492458], [1.687579, 4.586372, 31.722295], [1.690271, 4.580519, 39.952132], [4.597956, 4.137068, 24.055765], [4.600648, 4.131215, 32.285602], [4.60334, 4.125362, 40.515439], [4.597283, 4.138531, 0.279117], [0.385578, 0.03261, 25.836131], [0.38827, 0.026757, 34.065968], [0.390962, 0.020904, 42.295805], [2.528746, 2.951698, 25.850666], [2.531438, 2.945845, 34.080503], [2.53413, 2.939992, 42.31034], [1.340226, 1.589921, 28.192725], [1.342918, 1.584068, 36.422562], [1.34561, 1.578215, 44.652399], [4.224396, 1.331982, 27.594064], [4.227088, 1.326129, 35.823901], [4.22978, 1.320276, 44.053738], [1.603641, 4.483239, 28.189069], [1.606333, 4.477386, 36.418906], [1.609025, 4.471533, 44.648743], [4.487812, 4.2253, 27.590408], [4.490504, 4.219447, 35.820245], [4.493196, 4.213594, 44.050082], [5.439767, 5.788464, 21.717165], [5.442459, 5.782611, 29.947002], [5.445151, 5.776758, 38.176839], [5.447843, 5.770905, 46.406676], [3.299292, 2.863523, 29.932467], [3.301984, 2.85767, 38.162304], [3.304676, 2.851817, 46.392141], [5.824673, -0.001463, 23.776648], [5.827365, -0.007316, 32.006485], [5.830057, -0.013169, 40.236322], [2.912673, 2.910537, 23.776648], [2.915365, 2.904684, 32.006485], [2.918057, 2.898831, 40.236322], [2.912, 2.912, -0.0], [5.826019, -0.00439, 27.891567], [5.828711, -0.010243, 36.121404], [5.831403, -0.016096, 44.351241], [2.914019, 2.90761, 27.891567], [2.916711, 2.901757, 36.121404], [2.919403, 2.895904, 44.351241], [2.945379, 5.751481, 25.855257], [2.948071, 5.745628, 34.085094], [2.950763, 5.739775, 42.314931], [5.78471, 2.844942, 25.84858], [5.787402, 2.839089, 34.078417], [5.790094, 2.833236, 42.308254], [2.879967, 0.069593, 21.698039], [2.882659, 0.06374, 29.927876], [2.885351, 0.057887, 38.157713], [2.888043, 0.052034, 46.38755], [0.043328, 2.970278, 29.934553], [0.04602, 2.964425, 38.16439], [0.048712, 2.958572, 46.394227]]}, "structure_after_relaxing_A": {"symbols": ["O", "O", "O", "O", "O", "O", "O", "O", "O", "O", "O", "O", "O", "O", "O", "O", "O", "O", "O", "O", "O", "O", "O", "O", "O", "O", "O", "O", "O", "O", "O", "O", "O", "Sc", "Sc", "Sc", "Sc", "Sc", "Sc", "Sc", "Sc", "Sc", "Sc", "Sc", "Bi", "Bi", "Bi", "Bi", "Bi", "Bi", "Bi", "Bi", "Bi", "Bi", "Bi", "O", "O", "O", "O", "O", "O", "O", "O", "O", "O", "O", "O", "O", "O", "O", "O", "O", "O", "O", "O", "O", "O", "O", "O", "O", "O", "O", "O", "O", "O", "O", "O", "O", "O", "O", "O", "O", "O", "O", "Zr", "Zr", "Zr", "Zr", "Zr", "Zr", "Zr", "Zr", "Zr", "Zr", "Sn", "Sn", "Sn", "Pb", "Pb", "Pb", "Pb", "Pb", "Pb", "Pb", "Pb", "Pb", "Pb", "Pb", "Pb", "Pb"], "cell": [[5.824, 0.0, 0.0], [0.0, 5.824, 0.0], [0.008749, -0.019022, 48.46616]], "positions": [[1.09109, 1.798459, 48.303794], [1.083198, 1.798397, 7.458892], [1.048378, 1.816304, 15.367437], [3.995198, 1.113603, 8.336883], [3.957569, 1.099243, 16.209078], [1.700116, 4.611919, 48.138906], [1.828802, 4.710397, 7.458892], [1.809143, 4.716321, 15.357672], [4.740802, 4.025603, 8.336883], [4.68397, 4.07091, 16.270388], [0.488795, 0.296341, 1.999646], [0.688616, 0.190534, 9.872359], [0.678817, 0.252902, 17.739458], [2.279595, 3.040652, 1.985432], [2.223384, 3.102534, 9.872359], [2.24692, 3.058068, 17.753601], [1.016848, 1.840398, 4.337794], [1.083198, 1.798397, 12.285826], [1.031885, 1.815811, 20.037884], [4.015118, 1.180059, 3.543495], [3.995198, 1.113603, 11.407835], [4.004943, 1.098496, 19.26886], [1.720824, 4.684532, 4.43831], [1.828802, 4.710397, 12.285826], [1.648183, 4.579346, 20.133244], [4.469617, 4.25312, 3.449542], [4.740802, 4.025603, 11.407835], [4.772884, 3.950158, 19.499328], [5.110901, 5.644872, 5.956772], [5.135384, 5.633466, 13.821302], [3.589993, 2.724771, 5.93246], [3.600616, 2.721466, 13.821302], [3.479313, 2.867349, 21.745947], [0.025285, -0.082118, -0.047727], [5.824, 0.0, 7.897887], [5.804902, -0.01674, 15.780285], [2.912, 2.912, 7.897887], [2.929345, 2.934618, 15.795751], [5.798272, -0.021912, 3.980373], [5.824, 0.0, 11.846831], [5.836135, 0.034022, 19.732019], [2.920033, 2.941407, 3.955214], [2.912, 2.912, 11.846831], [2.845443, 2.874175, 19.760801], [3.176275, 5.586553, 2.007365], [2.94259, 5.630917, 9.872359], [2.952083, 5.657114, 17.72717], [5.935352, 2.466296, 1.911884], [5.79341, 2.718917, 9.872359], [5.874732, 2.648026, 17.812401], [2.884955, 0.18171, 5.907475], [2.88141, 0.193083, 13.821302], [0.050431, 3.091796, 5.941078], [0.03059, 3.105083, 13.821302], [-0.089574, 3.305144, 21.513196], [1.33067, 1.588501, 23.443472], [1.230081, 1.678153, 31.727368], [1.215176, 1.692568, 39.965451], [4.197582, 1.266604, 24.106034], [4.143151, 1.222996, 32.290675], [4.159587, 1.238346, 40.517609], [4.118088, 1.27049, 0.453719], [1.619771, 4.51413, 23.444647], [1.687579, 4.586372, 31.722295], [1.699851, 4.603028, 39.963075], [4.553202, 4.185761, 24.091934], [4.600648, 4.131215, 32.285602], [4.57972, 4.150166, 40.500404], [4.453011, 4.253936, 0.407626], [0.354881, -0.150389, 25.847986], [0.38827, 0.026757, 34.065968], [0.389472, 0.114995, 42.290241], [2.58425, 2.817604, 25.868623], [2.531438, 2.945845, 34.080503], [2.531247, 2.985077, 42.291444], [1.404703, 1.531335, 28.204315], [1.342918, 1.584068, 36.422562], [1.353662, 1.571009, 44.590733], [4.248243, 1.341801, 27.637889], [4.227088, 1.326129, 35.823901], [4.29028, 1.381791, 44.009487], [1.560959, 4.433754, 28.226793], [1.606333, 4.477386, 36.418906], [1.601008, 4.466873, 44.598746], [4.473548, 4.24091, 27.607593], [4.490504, 4.219447, 35.820245], [4.414567, 4.272993, 44.092357], [5.37013, 5.580054, 21.746881], [5.444266, 5.703661, 29.951697], [5.445151, 5.776758, 38.176839], [5.526944, 6.024153, 46.391605], [3.309261, 2.863646, 29.943079], [3.301984, 2.85767, 38.162304], [3.212821, 2.923548, 46.380895], [5.835293, 0.074249, 23.799672], [5.827365, -0.007316, 32.006485], [5.818763, -0.037369, 40.228623], [2.903617, 2.942313, 23.797553], [2.915365, 2.904684, 32.006485], [2.922698, 2.889348, 40.22715], [2.892741, 2.899476, -0.037797], [5.849807, 0.041756, 27.907471], [5.828711, -0.010243, 36.121404], [5.799202, -0.080437, 44.349525], [2.915191, 2.927306, 27.908366], [2.916711, 2.901757, 36.121404], [2.914287, 2.86094, 44.319099], [2.997714, 5.975413, 25.879164], [2.948071, 5.745628, 34.085094], [2.917368, 5.657003, 42.29615], [5.741262, 3.120316, 25.851359], [5.787402, 2.839089, 34.078417], [5.812952, 2.662979, 42.291096], [2.830668, 0.086528, 21.75952], [2.885832, 0.084339, 29.934127], [2.885351, 0.057887, 38.157713], [2.8373, -0.20611, 46.350208], [0.032212, 3.063479, 29.940294], [0.04602, 2.964425, 38.16439], [0.044976, 2.634438, 46.33801]]}}, "run_times": ["r²SCAN relaxation of a strained layer in the DFT code, 4 runs (20 atoms): 83 to 96 s each on 16 vCPUs (Intel Xeon).", "r²SCAN bands and permittivity of a strained layer in the DFT code, 2 runs (20 atoms): 97 to 182 s each on 16 vCPUs (Intel Xeon).", "r²SCAN, HSE06, dielectric-dependent hybrid and spin–orbit levels of a strained layer in the DFT code, 2 runs (20 atoms): 165 to 244 s each on 16 vCPUs (AMD EPYC, Intel Xeon).", "r²SCAN relaxation of the superlattice (120 atoms): 424 s on 16 vCPUs (Intel Xeon)."]}